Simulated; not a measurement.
{"conductor": "IrAl (CsCl type)", "space_group": "Pm-3m (221)", "shape": "a free-standing (111) film with both faces ending in Al", "atoms_in_the_bare_cut's_repeat": "Al11Ir10", "nominal_thickness_nm_at_r²SCAN's_lattice": 1.82, "series": ["The (111) films of IrAl (CsCl type) with both faces ending in Al", "Conductors' bare films of about 1.8 nm in thickness"], "about": "The ballistic conductance counts the channels that are open along the current, with the atoms at rest. It's the most that this perfect periodic structure could pass, with ideal contacts, and isn't a resistivity: a real line conducts far less once it's longer than a mean free path, and roughness can scatter its surface's states most.", "method": "Plane-wave PAW DFT in VASP, in r²SCAN, PBEsol, RPBE and PBEsol+SOC, at 450 eV, with the datasets Al and Ir, about 15 Å of vacuum and no dipole correction. The structure is r²SCAN's, and in PBEsol and RPBE it's scaled evenly to that method's own bulk volume, without being relaxed again. PBEsol+SOC adds spin–orbit coupling to PBEsol's converged potential, without further self-consistency. The self-consistent run, which gives the work function, has a Gaussian smearing of 0.06 eV, and k-points that span 60 Å or more. In its fixed potential we took the bands and their slopes at 628 k-points in r²SCAN, on a mesh that is 4 times as fine near the Fermi level. Our own script then continued each level linearly across its cell of that mesh, found the chemical potential at 300 K, and averaged the number of open channels over the electrons' energies. The bulk's values are calculated likewise, along the same direction. The nominal thickness is that of a layer that holds the conductor's atoms at the bulk's mean volume for an atom. The excess energy is at 0 K, over as much of the bulk crystal as its atoms make, with the rest as Al metal. That is a lower bound, as the conductor may form a richer compound before it can stand beside that element. 1 fΩ m² is 10⁻¹⁵ Ω m², and one quantum is 77.5 µS.", "structure_found_by": "It's a flat cut through the crystal. It keeps r²SCAN's bulk lattice along its plane, in the shortest repeat. PBEsol relaxed all its atoms, both as cut and from a shaken start with no symmetry. The shaken one ended no lower, to within 7 meV, so r²SCAN then relaxed the other. Longer repeats and other packings weren't searched, so it needn't be the lowest form, and a real film might reconstruct or break up. r²SCAN's relaxation has 0.1 eV of smearing, and k-points that span 40 Å or more. With those it also tried a start with parallel moments and one with mixed signs. No moment of 0.1 μB stayed that lowers the cell by 3 meV, so the final runs start with no spin.", "tests": "Our sums gave free electrons' exact conductance within 1% in one, two and three dimensions, but they can miscount at a node or a small gap, usually upwards, unless the mesh there is very fine. Several metals' bulk conductances are within about 1% of those that a second code, our DFT code, gave by another method, and CoSi's and CuAl2's within 3%. A finer mesh moved most tested bulks' by at most about 1%. In seven films, of Cu, Ru, Mo, NiAl, MoP, CoSi and NbAs, a cutoff of 600 eV, 5 Å more vacuum, denser k-points or a finer mesh for the bands moved r²SCAN's conductance by at most 1.1%, its excess energy by 0.4% and its work function by 0.03 eV (0.7%). ", "lab_check": "The conductance hasn't been checked against measurements. The work functions missed our check, on 24 clean faces of ten elements, in films of 1.5 nm or more, against Derry, Kern and Worth's recommended values (as arXiv:1902.07811 quotes them). On average r²SCAN's were 0.28 eV (5.9%) off, PBEsol's 0.20 eV (4.2%) and RPBE's 0.41 eV (8.7%), mostly too low, where our mark was 5%. Their changes between faces were 38 to 43% off, against a mark of 35%, though about 89% had the right sign.", "results": {"r²SCAN": {"ballistic_conductance_along": {"[10-1]": {"in_quanta_of_2e2_over_h_per_nm_of_width": 9.36, "per_area_of_the_cross_section_per_fOhm_m2": 0.399, "the_bulk's_per_fOhm_m2": 0.306, "over_the_bulk's": 1.3, "quanta_with_the_chemical_potential_shifted_by_eV": {"-0.2": 11.7, "-0.1": 9.57, "+0.1": 8.28, "+0.2": 6.47}, "conductivity_over_the_bulk's_if_all_states_had_one_lifetime": 1.03}, "[1-21]": {"in_quanta_of_2e2_over_h_per_nm_of_width": 9.45, "per_area_of_the_cross_section_per_fOhm_m2": 0.404, "the_bulk's_per_fOhm_m2": 0.309, "over_the_bulk's": 1.31, "quanta_with_the_chemical_potential_shifted_by_eV": {"-0.2": 11.6, "-0.1": 9.63, "+0.1": 8.4, "+0.2": 6.56}, "conductivity_over_the_bulk's_if_all_states_had_one_lifetime": 1.03}}, "density_of_states_at_the_chemical_potential_per_eV_and_atom_of_the_conductor": 0.195, "the_bulk's_density_of_states": 0.181, "work_function_eV": 4.82, "excess_energy_eV_per_atom": 0.128, "excess_energy_per_nominal_surface_J_m2": 1.39}, "PBEsol": {"lengths_scaled_by": 0.9989, "ballistic_conductance_along": {"[10-1]": {"in_quanta_of_2e2_over_h_per_nm_of_width": 9.51, "per_area_of_the_cross_section_per_fOhm_m2": 0.406, "the_bulk's_per_fOhm_m2": 0.321, "over_the_bulk's": 1.27, "quanta_with_the_chemical_potential_shifted_by_eV": {"-0.2": 11.9, "-0.1": 9.84, "+0.1": 7.93, "+0.2": 6.46}, "conductivity_over_the_bulk's_if_all_states_had_one_lifetime": 0.97}, "[1-21]": {"in_quanta_of_2e2_over_h_per_nm_of_width": 9.59, "per_area_of_the_cross_section_per_fOhm_m2": 0.41, "the_bulk's_per_fOhm_m2": 0.326, "over_the_bulk's": 1.26, "quanta_with_the_chemical_potential_shifted_by_eV": {"-0.2": 11.7, "-0.1": 9.92, "+0.1": 8.02, "+0.2": 6.54}, "conductivity_over_the_bulk's_if_all_states_had_one_lifetime": 0.97}}, "density_of_states_at_the_chemical_potential_per_eV_and_atom_of_the_conductor": 0.215, "the_bulk's_density_of_states": 0.194, "work_function_eV": 4.74, "excess_energy_eV_per_atom": 0.135, "excess_energy_per_nominal_surface_J_m2": 1.46}, "RPBE": {"lengths_scaled_by": 1.0122, "ballistic_conductance_along": {"[10-1]": {"in_quanta_of_2e2_over_h_per_nm_of_width": 9.36, "per_area_of_the_cross_section_per_fOhm_m2": 0.395, "the_bulk's_per_fOhm_m2": 0.321, "over_the_bulk's": 1.23, "quanta_with_the_chemical_potential_shifted_by_eV": {"-0.2": 11.9, "-0.1": 9.87, "+0.1": 7.58, "+0.2": 6.31}, "conductivity_over_the_bulk's_if_all_states_had_one_lifetime": 0.933}, "[1-21]": {"in_quanta_of_2e2_over_h_per_nm_of_width": 9.43, "per_area_of_the_cross_section_per_fOhm_m2": 0.398, "the_bulk's_per_fOhm_m2": 0.326, "over_the_bulk's": 1.22, "quanta_with_the_chemical_potential_shifted_by_eV": {"-0.2": 11.8, "-0.1": 9.98, "+0.1": 7.67, "+0.2": 6.39}, "conductivity_over_the_bulk's_if_all_states_had_one_lifetime": 0.933}}, "density_of_states_at_the_chemical_potential_per_eV_and_atom_of_the_conductor": 0.232, "the_bulk's_density_of_states": 0.21, "work_function_eV": 4.59, "excess_energy_eV_per_atom": 0.107, "excess_energy_per_nominal_surface_J_m2": 1.13}, "PBEsol+SOC": {"lengths_scaled_by": 0.9989, "ballistic_conductance_along": {"[10-1]": {"in_quanta_of_2e2_over_h_per_nm_of_width": 9.12, "per_area_of_the_cross_section_per_fOhm_m2": 0.39, "the_bulk's_per_fOhm_m2": 0.307, "over_the_bulk's": 1.27, "quanta_with_the_chemical_potential_shifted_by_eV": {"-0.2": 10.3, "-0.1": 9.46, "+0.1": 7.52, "+0.2": 6.27}, "conductivity_over_the_bulk's_if_all_states_had_one_lifetime": 1.0}, "[1-21]": {"in_quanta_of_2e2_over_h_per_nm_of_width": 9.18, "per_area_of_the_cross_section_per_fOhm_m2": 0.392, "the_bulk's_per_fOhm_m2": 0.311, "over_the_bulk's": 1.26, "quanta_with_the_chemical_potential_shifted_by_eV": {"-0.2": 10.3, "-0.1": 9.55, "+0.1": 7.59, "+0.2": 6.39}, "conductivity_over_the_bulk's_if_all_states_had_one_lifetime": 1.0}}, "density_of_states_at_the_chemical_potential_per_eV_and_atom_of_the_conductor": 0.243, "the_bulk's_density_of_states": 0.198}}, "agreement_on_the_conductance_per_area": {"[10-1]": {"range_across_methods_as_percent_of_their_mean": 4, "it_is": "above the bulk's in every method"}, "[1-21]": {"range_across_methods_as_percent_of_their_mean": 4, "it_is": "above the bulk's in every method"}}, "inside_the_film": {"about": "In r²SCAN. The shares of the conductance along [10-1] weigh each state by its projections on the atoms' spheres, which favour d orbitals.", "layers": 21, "spacings_of_the_top_layers_in_the_bulk_and_here_A": [[0.864, 0.872], [0.864, 0.587], [0.864, 1.15]], "percent_of_the_conductance_by_layer_from_the_top": [["Al", 2.3], ["Ir", 15.1], ["Al", 1.2], ["Ir", 8.7], ["Al", 0.4], ["Ir", 8.1], ["Al", 0.5], ["Ir", 7.1], ["Al", 0.3], ["Ir", 6.1], ["Al", 0.3], ["Ir", 6.1], ["Al", 0.3], ["Ir", 7.1], ["Al", 0.5], ["Ir", 8.1], ["Al", 0.4], ["Ir", 8.7], ["Al", 1.2], ["Ir", 15.1], ["Al", 2.3]]}, "structure_in_r²SCAN": {"repeat_A": [[4.2342, 0.0, 0.0], [2.1171, 3.6669, 0.0]], "currents'_directions": {"[10-1]": [1.0, 0.0, 0.0], "[1-21]": [0.0, -1.0, 0.0]}, "atoms_A": [["Al", 2.117, 1.222, 7.582], ["Ir", 4.234, 2.445, 8.454], ["Al", 0.0, 0.0, 9.04], ["Ir", 2.117, 1.222, 10.191], ["Al", 4.234, 2.445, 10.942], ["Ir", 0.0, 0.0, 11.864], ["Al", 2.117, 1.222, 12.696], ["Ir", 4.234, 2.445, 13.58], ["Al", 0.0, 0.0, 14.41], ["Ir", 2.117, 1.222, 15.295], ["Al", 4.234, 2.445, 16.15], ["Ir", 0.0, 0.0, 17.005], ["Al", 2.117, 1.222, 17.89], ["Ir", 4.234, 2.445, 18.72], ["Al", 0.0, 0.0, 19.604], ["Ir", 2.117, 1.222, 20.436], ["Al", 4.234, 2.445, 21.358], ["Ir", 0.0, 0.0, 22.109], ["Al", 2.117, 1.222, 23.26], ["Ir", 4.234, 2.445, 23.846], ["Al", 0.0, 0.0, 24.718]]}, "run_times": ["r²SCAN relaxation of a bulk crystal, in VASP, 4 runs (1 to 2 atoms): 12 to 30 s each on 16 vCPUs (AMD EPYC, Intel Xeon).", "r²SCAN bands of a bulk crystal, in VASP (2 atoms): 259 s on 16 vCPUs (AMD EPYC).", "PBEsol relaxation of a bulk crystal, in VASP, 4 runs (1 to 2 atoms): 6 to 9 s each on 16 vCPUs (AMD EPYC, Intel Xeon).", "PBEsol bands of a bulk crystal, in VASP (2 atoms): 107 s on 16 vCPUs (AMD EPYC).", "RPBE relaxation of a bulk crystal, in VASP, 4 runs (1 to 2 atoms): 5 to 11 s each on 16 vCPUs (AMD EPYC, Intel Xeon).", "RPBE bands of a bulk crystal, in VASP (2 atoms): 81 s on 16 vCPUs (AMD EPYC).", "PBEsol bands with spin–orbit coupling of a bulk crystal, in VASP (2 atoms): 202 s on 16 vCPUs (Intel Xeon).", "PBEsol relaxation of a film, in VASP, 2 runs (21 atoms): 212 to 1,058 s each on 16 vCPUs (Intel Xeon).", "r²SCAN relaxation of a film, in VASP (21 atoms): 510 s on 16 vCPUs (AMD EPYC).", "r²SCAN single point of a film, in VASP, 2 runs (21 atoms): 888 to 972 s each on 16 vCPUs (AMD EPYC).", "r²SCAN bands of a film, in VASP (21 atoms): 7,223 s on 16 vCPUs (Intel Xeon).", "r²SCAN single point of a bulk crystal, in VASP, 2 runs (1 to 2 atoms): 20 to 76 s each on 16 vCPUs (AMD EPYC, Intel Xeon).", "PBEsol bands of a film, in VASP (21 atoms): 3,424 s on 16 vCPUs (Intel Xeon).", "PBEsol single point of a bulk crystal, in VASP, 2 runs (1 to 2 atoms): 5 to 42 s each on 16 vCPUs (AMD EPYC).", "RPBE bands of a film, in VASP (21 atoms): 3,716 s on 16 vCPUs (Intel Xeon).", "RPBE single point of a bulk crystal, in VASP, 2 runs (1 to 2 atoms): 23 to 37 s each on 16 vCPUs (AMD EPYC).", "PBEsol bands with spin–orbit coupling of a film, in VASP (21 atoms): 19,430 s on 16 vCPUs (Intel Xeon)."]}